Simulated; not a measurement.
{"formula": "TaCoRhZn", "space_group": "F-43m", "property": "magnetic ground state among collinear orders", "method": {"name": "r²SCAN", "program": "dft", "known_error": "On metals of V to Ni other than oxides and halides in our tests, it told rightly whether a magnet has a net moment or is an antiferromagnet in 82 of 96, made strong magnets' net moments 14% too large on average, and gave moments to 13 of 22 that have no magnetic order. Its competing phases and elements may have used any of our builds. Put on one zero, their energies agreed within 0.13 meV per atom in nine of ten, but about one magnetic run in fifty ended in another state."}, "notes": ["The moments are spins alone, and a site's is that within a sphere whose radius is about 0.4 of its atom's shortest bond.", "The values with spin–orbit coupling rest on a further run, with no atom moved and the spins started along c. All the others leave it out.", "r²SCAN puts the magnetic metals Cr, Fe and Co too low in energy beside many of their compounds, so one that has been made can seem unstable, most of all where that element is among its competing phases.", "Plain r²SCAN's moments in the antiferromagnetic metals that we tested were about right where the measured ones are large, but 1 to 2 μB too high where those are about 2 μB or less. Plain r²SCAN also gives moments, small or large, to many metals that have no magnetic order."], "caution": "Some of these results are doubtful; see the notes after them.", "structure": {"cell": {"a": 6.053}, "sites": [["Ta", "4a", 0, 0, 0], ["Co", "4c", 0.25, 0.25, 0.25], ["Rh", "4d", 0.75, 0.75, 0.75], ["Zn", "4b", 0.5, 0.5, 0.5]], "relaxed_in": "r²SCAN", "starting_structure": "a calculated one from the Alexandria database"}, "values": {"magnetic_order": "antiferromagnetic", "kind_of_order_is_decided_in_this_method": true, "net_moment_μB_per_formula_unit": 0.0, "site_moments_μB": {"Co": [1.46, -1.46], "Rh": [0.15, -0.15]}, "with_spin_orbit": {"sizes_of_spin_moments_μB": {"Co": 1.46, "Rh": 0.15}}, "without_it_on_the_same_k_points": {"sizes_of_spin_moments_μB": {"Co": 1.46, "Rh": 0.15}}, "list_of_orders": [{"order": "the ground state's order (spins opposed in 2/3 of the Co–Co pairs at 4.28 Å)", "energy_meV_per_magnetic_atom": -73}, {"order": "parallel spins", "energy_meV_per_magnetic_atom": 0}, {"order": "spins opposed in half of the Co–Co pairs at 4.28 Å", "energy_meV_per_magnetic_atom": 139}]}, "ground_state": {"method": "r²SCAN", "program": "dft", "energy_above_hull_meV_per_atom": 27}, "notes_on_the_results": {"notes": ["By their coarse meshes of k-points, the list's energies can be several meV off.", "The crystal's relaxation began in space group I-4m2 with 4 atoms in the primitive cell, and ended within 0.03 Å of the higher symmetry of space group F-43m.", "Spins are opposed in 2/3 of the Co–Co pairs at 4.28 Å and in none at 6.05 Å. The spins form alternating (100) layers, 3.0 Å apart. Only some starts reach its moments, and DFT often gives such a metal moments that the real one lacks, so this one's may not be real.", "This is the lowest state found from 15 collinear starts. The list's distances and energies, per Co, are from rougher runs with fewer k-points, on one structure close to the final one. With the two compared states relaxed and with the full k-points, this state lies 71 meV per Co below parallel spins.", "Parallel spins gain 121 meV per Co over the state without moments, to which they first led, when they are relaxed from the opposed order's symmetrised structure and larger moments. The comparison of the orders is with that state."]}}